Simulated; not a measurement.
{"formula": "Sr3LaSi8", "space_group": "P-4m2", "property": "orbital make-up of the electronic states", "method": {"name": "r²SCAN, with Löwdin's projections of the states", "program": "our DFT code", "known_error": "In our tests on 61 crystals, our DFT code and VASP agreed within 0.05 eV on a centre and 1 point on a share nine times in ten, but another choice of orbitals often changes a share by 10 to 60% of itself, and typically moves a centre by 0.1 eV, or by 0.3 for an early metal's d and 0.7 for a metal's p."}, "notes": ["Our DFT code projects the states on free atoms' orbitals, made orthogonal by Löwdin's method, and our own script averages over energy, so counts and shares are approximate.", "A shell's centre is the mean energy of the middle 80% of its filled states, over all its element's atoms, and its marks are the means around their 10% and 90% points. Its count includes its share of the bonds, so a formally empty shell has one too.", "Energies are from the Fermi level, and states are counted down to −12 eV, or −17 for La 5d and Si 3p. A shell may have gaps between its marks, so its centre is a mean and needn't be a level. Weight in a distant band can pull a mark far out, and the centre too.", "Densities of states are of both spins, and are converged to about 5%, except beside narrow peaks and in dips. Those at the Fermi level are averaged over about 0.1 eV, so beside a steep edge they take in its tail.", "The rest of the states lies in shells that aren't named, such as most elements' outer s, or in no orbital, as between the atoms. Most metals' empty p shells aren't projected on, so their neighbours' counts and shares take in part of that weight.", "The empty d shell of Sr is projected on for the shares, and not for the counts.", "The d shells of Sr and La are wide enough to take in part of the neighbours' states, so their weight in the filled states and at the Fermi level can be too high.", "The f shell of La is empty in the free atom, so its count is mixed in from other states, and its weight in the filled states and at the Fermi level depends much on the projection."], "structure": {"cell": {"a": 4.447, "c": 13.705}, "sites": [["Sr", "1a", 0, 0, 0], ["Sr", "2g", 0, 0.5, 0.2492], ["La", "1c", 0.5, 0.5, 0.5], ["Si", "2e", 0, 0, 0.4163], ["Si", "2f", 0.5, 0.5, 0.0847], ["Si", "2g", 0, 0.5, 0.6635], ["Si", "2g", 0, 0.5, 0.8339]], "relaxed_in": "r²SCAN", "starting_structure": "a calculated one, made by putting other elements into a structure from the Materials Project or the Crystallography Open Database and relaxing it with the learned potential PET-OMat"}, "values": {"filled_shells": {"La 5d": {"electrons_per_atom": 2.3, "centre_eV": -2.62, "lower_mark_eV": -8.2, "upper_mark_eV": -0.7}, "La 4f": {"electrons_per_atom": 0.2, "centre_eV": -1.57, "lower_mark_eV": -5.6, "upper_mark_eV": -0.2}, "Si 3p": {"electrons_per_atom": 3.1, "centre_eV": -3.4, "lower_mark_eV": -7.7, "upper_mark_eV": -1.0}}, "states_at_the_fermi_level_per_eV_per_atom": 0.26, "mean_states_per_eV_per_atom_in_ranges_from_the_fermi_level": {"−1.5 to 0 eV": 0.38, "−0.3 to 0 eV": 0.24, "0 to 0.3 eV": 0.28, "0 to 1.5 eV": 0.41}, "shares_at_the_fermi_level_percent": {"Si 3p": 52, "Sr 4d": 15, "La 5d": 8, "La 4f": 4, "the rest": 21}, "states_at_the_fermi_level_per_eV_per_atom_of_its_element": {"Sr 4d": 0.16, "La 5d": 0.25, "La 4f": 0.12, "Si 3p": 0.21}}, "ground_state": {"method": "r²SCAN", "program": "our DFT code", "energy_above_hull_meV_per_atom": 3, "magnetic_order": "none"}, "notes_on_the_results": {"notes": ["Within 1.5 eV of the Fermi level the density of states, per eV and atom and averaged over about 0.1 eV, is highest (0.60) at the upper end of that range. Within 1.5 eV of the Fermi level it is lowest (0.22) at −0.15 eV."]}, "run_times": {"this_property": ["Our DFT code, r²SCAN single point with density of states, 2 runs (12 atoms, 192 k-points, 1,125-point k-mesh for the density of states): 25 to 30 s each on 16 vCPUs (AMD EPYC).", "Of these, the runs added for the analysis of the shells (methods run: r²SCAN) used 6.7 vCPU-minutes.", "Of these, the runs added for the analysis of the Fermi level (methods run: r²SCAN) used 8.0 vCPU-minutes.", "A calculation may also rest on runs that weren't added for it."]}}